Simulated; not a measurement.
{"formula": "CeCrZrO6", "space_group": "P4_2nm", "property": "magnetocrystalline anisotropy and orbital moments", "method": {"name": "r²SCAN with spin–orbit coupling, in the projected form, by second variation, without the spins' canting", "program": "dft", "known_error": "Our tests hardly cover such a crystal, and so don't give its error. r²SCAN has no unique form for spins that can tilt. On 60 random magnets with small cells, in the DFT code but with older PAW data and coarser k-meshes, the spin–orbit part in its multicollinear form, which we trust less, differed from the projected form's by a median of 21%, and had the other sign for 6."}, "notes": ["The anisotropy is for 0 K, and includes the dipolar energy. We haven't tested the orbital moments against measurements.", "An element's sites are numbered as they come in the structure.", "The remaining notes are on the crystal's structure and ground state.", "r²SCAN+U can choose the wrong magnetic order, or give one to a crystal that really has none."], "caution": "Some of these results are doubtful; see the notes after them.", "values": {"anisotropy_constant_MJ_per_m3": 0.041, "anisotropy_energy_meV_per_magnetic_atom": 0.029, "easy_axis": "c", "direction_is_clear_of_the_known_error": false, "spin_magnetisation_T": 0.21, "orbital_moments_μB": {"spins along c": {"Ce": -0.014, "Cr": -0.031}, "spins along a": {"Ce": -0.017, "Cr": -0.033}}}, "structure": {"cell": {"a": 4.8, "c": 9.802}, "sites": [["Ce", "2a", 0, 0, 0], ["Cr", "2a", 0, 0, 0.3284], ["Zr", "2a", 0, 0, 0.6616], ["O", "4c", 0.1794, 0.1794, 0.4862], ["O", "4c", 0.1962, 0.1962, 0.1839], ["O", "4c", 0.2203, 0.2203, 0.8183]], "relaxed_in": "r²SCAN+U (U = 1 eV on Ce and 1 eV on Cr)", "starting_structure": "a calculated one from the Alexandria database"}, "ground_state": {"method": "r²SCAN+U", "program": "dft", "energy_above_hull_meV_per_atom": 199, "magnetic_order": "ferromagnetic"}, "notes_on_the_results": {"notes": ["These values may be far off, even in sign, since it is an insulator whose Cr has 2 of one spin's d orbitals, and none of the other's, over 80% full.", "Spin–orbit coupling is added to the collinear state by second variation. In r²SCAN the spin moments within atomic spheres are Ce 0.06, Cr 1.71, O3 −0.07 μB. This calculation leaves out the U, so its moments and gap differ from the ground state's. Without spin–orbit coupling, and on a rough k-mesh, the gap is about 0.5 eV.", "The easy axis comes out as c. Spins at right angles to it, along a, cost 0.0291 meV per magnetic atom more, so K = 0.041 MJ/m³. K is less than semilocal functionals usually miss by in an insulator, so which direction is easier isn't settled.", "In meV per magnetic atom, the energy along a less that along c is made of +0.0264 from spin–orbit coupling in second variation and +0.0027 from the dipolar fields between the atoms (without a sample's shape). Half the change in each element's spin–orbit energy is Ce −0.0381, Cr +0.0729, Zr −0.0100, O +0.0023. That splits what two elements cause together equally between them, and would add up to the first part if second order were exact.", "Orbital moments are means over a site's atoms, projected on orthogonalised (Löwdin) atomic orbitals, in second variation, and positive where parallel to the atom's spin.", "The anisotropy field 2|K|/M would be 0.50 T and the hardness 1.10, but no field, magnetic hardness or energy product is given as a value, since K's sign isn't settled.", "The dipolar part is summed over the spin density of the run without spin–orbit coupling. It leaves out each atom's field on itself, taking an atom to be all the points that lie nearest to it. With touching spheres as the atoms, it would be +0.0030 meV per magnetic atom, in place of +0.0027.", "In its projected form, r²SCAN sees the spin density only along the direction that is being tested, so a tilt of the spins away from that direction has no exchange field. Symmetry lets the spins cant when they lie along some of these directions. The projected form leaves out the energy of that canting, which can exceed the whole anisotropy, and reverse its sign. Second variation in the multicollinear form, which includes canting but can also give an ion a false anisotropy, above all one of spin ½, would make the whole energy along a less that along c +0.054 meV per magnetic atom, in place of +0.029.", "The finest k-mesh has 512 points, with a smearing of 0.05 eV. The directions are compared by their free energies at that smearing. The PAW data and the cutoff, of 594 eV, are the defaults of the DFT code.", "The remaining notes are on the crystal's structure and ground state.", "In our tests on oxides of tetravalent or pentavalent Cr, so narrow a gap in r²SCAN with a U was typically a quarter of HSE06's. So it may be several times too narrow, though the only one that we could set against measurement was too wide."]}, "run_times": {"this_property": ["r²SCAN single point (18 atoms, 64 k-points, spin-polarised): 57 s on 4 vCPUs (Intel Xeon).", "NumPy and SciPy, dipolar sum over the spin density: 24 s on 4 vCPUs (Intel Xeon).", "r²SCAN single point with force-theorem magnetic anisotropy, continued from the converged state, 3 runs (18 atoms, 64 k-points, spin-polarised): from 2.3 min to 9.7 min (512-point k-mesh for the non-self-consistent bands) on 4 vCPUs (Intel Xeon), summing to 19 min.", "Together these used 81 vCPU-minutes."]}}